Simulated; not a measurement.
{"formula": "CrSnSbO6", "space_group": "P4_2nm", "property": "dielectric response", "method": {"name": "r²SCAN+U (U = 1 eV on Cr) finite displacements for the vibrations and the Born charges, by forces and Berry phases, and HSE06 perturbation theory for the electronic permittivity, at 0 K, in its magnetic order and averaged over that order's domains", "program": "dft", "known_error": "In our tests of this method on magnetic insulators in which HSE06 gave a value, most of them with a U, the electronic permittivity was typically 5% from the measured one (12 crystals, whose mean errors reached 10%), and the static one typically 7% (15, many measured at room temperature, whose mean errors reached 21%)."}, "notes": ["Perturbation theory here doesn't take r²SCAN with spin, so the electronic permittivity is HSE06's, on the same structure.", "The indices and the reflectance, at normal incidence, hold well below the gap and above the vibrations, and the polarisability is by Clausius and Mossotti's relation. A single permittivity is a mean over directions, and the single index and the reflectance follow from the mean electronic permittivity. The principal indices are listed lowest first, and the birefringence is their spread.", "Tensors have x along a and y in the plane of a and b, and a Born tensor is that of the atom at its site's listed position, with a row for each direction of the field. An element's sites are numbered in the structure's order.", "The listed frequencies are harmonic, at Γ and transverse, with each degenerate set given once. Stability away from Γ wasn't calculated.", "The static permittivity is for a cell that keeps its shape, so it leaves out any part from a piezoelectric strain.", "The values leave out spin–orbit coupling.", "The remaining notes are on the crystal's structure and ground state.", "In our tests on oxides, the gap in r²SCAN with a U missed measured ones by 0.5 eV on average, and was about as often too wide as too narrow.", "r²SCAN+U can choose the wrong magnetic order, or give one to a crystal that really has none."], "values": {"static_permittivity": 10.5, "electronic_permittivity": 4.2, "ionic_permittivity": 6.31, "refractive_index": 2.05, "principal_refractive_indices": [2.006, 2.006, 2.134], "birefringence": 0.129, "reflectance_below_the_gap": 0.118, "electronic_polarisability_Å3_per_formula_unit": 12.5, "static_permittivity_tensor": [[10.8, 0, 0], [0, 10.8, 0], [0, 0, 9.85]], "electronic_permittivity_tensor": [[4.02, 0, 0], [0, 4.02, 0], [0, 0, 4.56]], "born_charges_e": [{"site": "Cr", "mean": 3.36, "tensor": [[3.17, -0.6, 0], [-0.6, 3.17, 0], [0, 0, 3.73]]}, {"site": "Sn", "mean": 4.36, "tensor": [[4.24, -0.46, 0], [-0.46, 4.24, 0], [0, 0, 4.6]]}, {"site": "Sb", "mean": 5.01, "tensor": [[4.9, -0.61, 0], [-0.61, 4.9, 0], [0, 0, 5.22]]}, {"site": "O1", "mean": -2.11, "tensor": [[-1.96, -0.69, 0.05], [-0.69, -1.96, 0.05], [0.15, 0.15, -2.41]]}, {"site": "O2", "mean": -2.12, "tensor": [[-2.11, -0.87, 0.1], [-0.87, -2.11, 0.1], [0.08, 0.08, -2.13]]}, {"site": "O3", "mean": -2.14, "tensor": [[-2.09, -0.84, -0.12], [-0.84, -2.09, -0.12], [-0.21, -0.21, -2.23]]}], "infrared_active_frequencies_cm-1": [114, 164, 216, 260, 278, 295, 296, 317, 343, 360, 491, 499, 513, 544, 571, 585, 594, 617, 642, 657, 740, 758], "permittivity_that_each_adds": [0.01, 0.03, 0.41, 0.91, 0.0, 0.75, 0.03, 0.18, 0.87, 0.03, 1.66, 0.02, 0.04, 0.4, 0.13, 0.01, 0.04, 0.01, 0.8, 0.0, 0.0, 0.0], "other_optical_frequencies_cm-1": [126, 178, 220, 245, 255, 316, 333, 365, 391, 553, 637, 663, 680, 724, 782], "highest_polar_longitudinal_frequency_cm-1": 785}, "structure": {"cell": {"a": 4.654, "c": 9.33}, "sites": [["Cr", "2a", 0, 0, 0], ["Sn", "2a", 0, 0, 0.3325], ["Sb", "2a", 0, 0, 0.666], ["O", "4c", 0.1884, 0.1884, 0.8322], ["O", "4c", 0.197, 0.197, 0.5044], ["O", "4c", 0.1973, 0.1973, 0.1627]], "relaxed_in": "r²SCAN+U (U = 1 eV on Cr)", "starting_structure": "a calculated one from the Materials Project"}, "ground_state": {"method": "r²SCAN+U", "program": "dft", "energy_above_hull_meV_per_atom": 0, "magnetic_order": "antiferromagnetic"}, "notes_on_the_results": {"notes": ["Of the 6.31 that the ions add to the mean permittivity, 1.66 comes from the vibration at 491 cm⁻¹ (kinetic energy 72% O and 17% Cr), 0.91 from that at 260 cm⁻¹ (60% O, 26% Sb and 13% Cr) and 0.87 from that at 343 cm⁻¹ (58% Cr, 16% Sb, 15% O and 12% Sn). The lowest vibration that adds 0.1 or more is at 216 cm⁻¹ (52% Sn, 26% O and 17% Sb), and adds 0.41. The polar vibrations' mean frequency, weighted by what each adds and taken over inverse squares, is 349 cm⁻¹.", "The lowest optical vibration's kinetic energy is 54% Sn and 38% Sb, and the highest one's 99% O.", "For comparison, the crystal was relaxed again and calculated wholly in PBEsol, with a U of 2.8 eV on Cr. Its volume there is 0.4% larger. Its gap on the k-mesh is then 1.66 eV. That gives a mean electronic permittivity of 5.03 and a static one of 11.7, with the lowest vibration at 107 cm⁻¹. That relaxation, and any run in PBEsol with phonons or Berry phases, count in this record's times, but not in its values."]}, "run_times": {"this_property": ["r²SCAN+U finite-difference Γ-point phonons with their ground state (36 atoms, 32 k-points, spin-polarised): 24 min on 16 vCPUs (Intel Xeon).", "r²SCAN+U single point with Berry-phase polarisation, 55 runs (36 atoms, 112 k-points, spin-polarised): 52 s to 4.6 min each on 16 vCPUs (Intel Xeon), summing to 1.9 h.", "HSE06 single point (36 atoms, 12 k-points, spin-polarised): 87 s on 16 vCPUs (Intel Xeon).", "HSE06 DFPT permittivity and Born charges with their ground state (36 atoms, 12 k-points, further k-points of its own for the field's response, spin-polarised): 13 min on 32 vCPUs (Intel Xeon).", "PBEsol+U single point (36 atoms, 24 k-points, spin-polarised): 38 s on 4 vCPUs (AMD EPYC).", "PBEsol+U single point (36 atoms, 90 k-points, spin-polarised): 41 s on 16 vCPUs (AMD EPYC).", "PBEsol+U relaxation (36 atoms, 24 k-points, spin-polarised, 6 steps): 24 s on 16 vCPUs (AMD EPYC).", "PBEsol+U single point with band energies, 2 runs (36 atoms, 90 k-points, spin-polarised): 65 s (bands at 20 k-points) and 81 s (bands at 66 k-points) on 16 vCPUs (AMD EPYC).", "PBEsol+U DFPT Γ-point phonons, permittivity and Born charges with their ground state (36 atoms, 32 k-points, further k-points of its own for the field's response, spin-polarised): 9.5 min on 16 vCPUs (Intel Xeon).", "Together these used 48 vCPU-hours."]}}